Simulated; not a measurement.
{"formula": "Nb3SeS3", "space_group": "P6_3/m", "property": "random alloy", "of": {"alloy": "Nb3(Se1-xSx)4", "x": 0.75}, "method": {"name": "r²SCAN on a special quasirandom cell of 56 atoms, at 0 K and without the entropy of mixing", "program": "The DFT code, and icet 4.0 for the arrangement", "known_error": "We have no test on such alloys, and in our tests on eight alloys of two metals, the mixing energy missed the measured or fitted one by 17 meV per atom on average, and by 48 in Cu–Au."}, "notes": ["Neither end member was found to have moments, and the cell was calculated without spin.", "The distances are means over each shared site's 4 or 6 nearest atoms.", "Se is spread evenly over 2 kinds of site, though real atoms may prefer one.", "The formation energy is relative to bcc Nb, orthorhombic S₈ and trigonal Se."], "structure": {"cell": {"a": 9.756, "c": 3.415}, "sites": [["Nb", "6h", 0.4856, 0.1107, 0.25], [{"Se": 0.25, "S": 0.75}, "2c", "1/3", "2/3", 0.25], [{"Se": 0.25, "S": 0.75}, "6h", 0.345, 0.2867, 0.25]], "relaxed_in": "r²SCAN", "starting_structure": "one between the relaxed Nb3Se4 and Nb3S4, both begun in the structure of Nb3Se4, which is a measured one from the Crystallography Open Database"}, "values": {"mixing_energy_meV_per_atom": 6.8, "interaction_parameter_eV_per_shared_site": 0.064, "formation_energy_eV_per_atom": -1.227, "density_g_per_cm3": 5.35, "volume_Å3_per_atom": 20.11, "volume_above_vegards_law_percent": 0.0, "mean_nearest_neighbour_distances_Å": {"Nb–Se": 2.65, "Nb–S": 2.55}}, "ground_state": {"method": "r²SCAN", "program": "dft", "energy_above_hull_meV_per_atom": 11}, "notes_on_the_results": {"notes": ["Among measured and predicted phases the hull is of Nb3S4 (P6_3/m) and Nb3Se3S (P6_3/m), and lies 4 meV per atom below the end members in this structure, from which the mixing energy is taken.", "The mixing energy takes the end members on the cell's own k-points, and would be 6.9 meV per atom with them on their usual meshes. In our tests on small cells of metals, the k-points left errors of up to 4 meV per atom in the mixing energy.", "The structure is the supercell's average, in Nb3Se4's symmetry, and the atoms lie up to 0.19 Å from its sites. A learned potential took the relaxation's first steps, and DFT finished it."]}, "run_times": {"this_property": ["r²SCAN single point, 2 runs (14 atoms): 10 s (160 k-points, light settings) and 19 s (63 k-points, spin-polarised) on 4 vCPUs (AMD EPYC).", "r²SCAN single point, 3 runs (14 atoms): from 9 s to 9 s (both of those: 160 k-points, spin-polarised, light settings) on 16 vCPUs (AMD EPYC), summing to 27 s.", "r²SCAN relaxation (14 atoms, 176 k-points, 6 steps): 16 s on 16 vCPUs (AMD EPYC).", "r²SCAN single point with band energies (14 atoms, 176 k-points, bands at 122 k-points): 21 s on 16 vCPUs (AMD EPYC).", "The learned potential PET-MAD, first guess at the structure, which DFT may not use (14 atoms): 11 s on 4 vCPUs (Intel Xeon).", "r²SCAN single point, 3 runs (14 atoms): from 8 s (176 k-points, light settings) to 83 s (360 k-points) on 4 vCPUs (AMD EPYC), summing to 1.8 min.", "r²SCAN single point, 5 runs: from 6 s (14 atoms, 375 k-points) to 2.4 min (56 atoms, 90 k-points) on 16 vCPUs (AMD EPYC), summing to 3.3 min.", "r²SCAN relaxation, 2 runs: 10 s (14 atoms, 176 k-points, 7 steps) and 3.2 min (56 atoms, 48 k-points, 6 steps) on 16 vCPUs (AMD EPYC).", "r²SCAN single point with band energies (14 atoms, 192 k-points, bands at 122 k-points): 10 s on 16 vCPUs (AMD EPYC).", "The learned potential PET-MAD, relaxations of the shaken end members, with the choice of their supercell (56 atoms): 32 s on 4 vCPUs (Intel Xeon).", "icet and the learned potential PET-MAD, search for a special quasirandom structure, and its relaxation to start DFT from (56 atoms): 51 s on 4 vCPUs (Intel Xeon).", "Together these used 2.4 vCPU-hours.", "Its runs, timed or not, include those on its pure end members."]}}